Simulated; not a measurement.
{"property": "how strain changes a hop's barrier", "host": "θ-Al2O3", "formula": "Al2O3", "defect": "an interstitial Cu", "symbol": "Cu_i", "method": "Plane-wave PAW DFT, in a supercell of 190 sites with one k-point away from Γ, Gaussian smearing of 0.01 eV and no symmetry, at 0 K and without vibrations, dispersion or spin–orbit coupling. The starts are the lowest form and the highest saddle of the lowest path for long-range travel that a search with elastic bands had found in r²SCAN, without strain and with an older build. r²SCAN relaxed the atoms to 0.005 eV/Å without strain, and to 0.01 at each strain of the series. The saddle, to twice those forces, came from a minimum-mode search that tested its curvature and order once but not its ends, and was mostly followed by relaxations across that mode and our own Newton steps along it. HSE06 and PBEsol each moved the atoms again, without strain. Each method has its own lattice and elastic constants, and its cutoff's middle is 570 eV in r²SCAN, 510 eV in HSE06 and 510 eV in PBEsol. Each relaxed cell was searched for lower electronic states. A strained one starts from the unstrained structure and magnetic order, so another form may come lower under strain. Dipoles come from the stress less the perfect supercell's, averaged over the defect's own symmetry. Charged formation energies have Kumagai and Oba's correction, with r²SCAN's static permittivity and its slope in the strain. Their dipoles take the band edge's own slope, in place of the program's estimated offset. A barrier is a plain difference of energies.", "known_error": "This kind missed its check against measurements. The main methods missed five measured migration volumes, all small, by 93% of their mean size on average. Only one was in a host with a gap, germanium, where r²SCAN has the right sign but over twice the size. No saddle's anisotropy was checked. A migration volume can depend on the supercell's size, mostly in oxides and Ge. In r²SCAN a larger supercell changed 13 of 77 migration volumes by over 10% and 0.5 Å³, with a median of 19% among those. Ten of them were among the 32 in oxides, and two among the five in Ge.", "definitions": "Strain and stress are positive in tension. The conventional cell's a lies along x and its b in the plane of x and y, and tensors are listed as xx, yy, zz, yz, xz and xy. The elastic dipole is minus the formation energy's slope in the strain, with the atoms' chemical potentials fixed. The relaxation volume is that energy's slope in the pressure, where 1 Å³ is 6.24 meV/GPa. It's the crystal's change of volume at a fixed number of sites. An atom's listed neighbours are only its nearest, and may leave out bonds that are over about a tenth longer. A charged defect's values depend on where its electrons go, and have the Fermi level tied to the valence band's top unless they name the conduction band. Where a strain splits either edge, dipoles and slopes take its mean. The barrier is the saddle's energy over the lowest form's, which needn't lie beside it, and leaves out the defect's formation. The migration dipole is the saddle's less the mean over the lowest form's orientations, and a positive migration volume means that pressure raises the barrier. Under biaxial strain the crystal is a film on the named plane with a free face, and under uniaxial stress a bar along the named direction with free sides, both by linear elasticity.", "notes": ["This charge needn't be the stable one at a given Fermi level.", "Without strain, one such path runs only along one line, or any equivalent one, and the search found none as low that spreads further."], "host_crystal": {"space_group": "C2/m", "a_b_c_Å": {"r²SCAN": [11.809, 2.91, 5.621], "HSE06": [11.802, 2.908, 5.615], "PBEsol": [11.814, 2.919, 5.635]}, "β_in_r²SCAN_degrees": 104.1, "volume_per_atom_Å3": {"r²SCAN": 9.37, "HSE06": 9.35, "PBEsol": 9.42}, "bulk_modulus_GPa": {"r²SCAN": 203, "HSE06": 203, "PBEsol": 190}, "elastic_constants_in_r²SCAN_GPa": {"C11": 298, "C12": 123, "C13": 147, "C15": -30, "C22": 428, "C23": 71, "C25": 16, "C33": 444, "C35": 17, "C44": 83, "C46": 23, "C55": 113, "C66": 133}, "band_gap_eV": {"r²SCAN": 5.57, "HSE06": 6.6, "PBEsol": 4.55}, "gap_under_pressure_meV_per_GPa": {"r²SCAN": 44.9, "HSE06": 45.4, "PBEsol": 44.9}}, "lowest_form": {"charge": 1, "net_spin_μB": 0, "structure_in_r²SCAN": {"point_group_within_0.1_Å": "-1", "in_words": "One Cu lies between the sites, with 2 O at 1.78 Å, 2 Al at 2.34 Å and 2 Al at 2.57 to 2.58 Å. The host's other largest moves are O by 0.30 Å and O by 0.30 Å.", "nearest_atoms_Å": ["Cu 0.00 0.00 0.00", "O -1.50 -0.79 0.55", "O 1.50 0.79 -0.55", "Al -1.81 -0.78 -1.27", "Al 1.81 0.77 1.27", "Al 1.64 -0.77 -1.83", "Al -1.64 0.77 1.83"]}, "Bader_charges_and_volumes_in_r²SCAN": "Cu +0.50 e and 10.9 Å³; the perfect host's Al +2.59 e and 3.3 Å³; the perfect host's O -1.73 e and 13.4 Å³", "elastic_dipole_eV": {"r²SCAN": [19.0, 12.6, 11.8, 1.6, 1.4, 3.2], "HSE06": [19.2, 12.7, 11.1, 1.5, 1.6, 3.2], "PBEsol": [17.4, 12.1, 11.3, 1.5, 1.6, 2.9]}, "relaxation_volume_Å3": {"r²SCAN": 11.9, "HSE06": 11.9, "PBEsol": 12.1}, "relaxation_volume_with_the_Fermi_level_at_the_conduction_band_Å3": {"r²SCAN": 19.1, "HSE06": 19.2, "PBEsol": 19.3}}, "saddle": {"charge": 1, "net_spin_μB": 0, "structure_in_r²SCAN": {"point_group_within_0.1_Å": "m", "in_words": "One Cu lies between the sites, with 3 O at 1.82 to 1.96 Å and 4 Al at 2.33 to 2.48 Å. The host's other largest moves are O by 0.33 Å.", "nearest_atoms_Å": ["Cu 0.00 0.00 0.00", "O 1.70 0.00 -0.64", "O -1.20 1.46 0.52", "O -1.19 -1.46 0.52", "Al 2.01 0.00 1.19", "Al -1.53 0.00 1.83", "Al -1.53 -1.49 -1.25", "Al -1.53 1.48 -1.25"]}, "Bader_charges_and_volumes_in_r²SCAN": "Cu +0.50 e and 10.7 Å³", "elastic_dipole_eV": {"r²SCAN": [19.0, 11.6, 11.2, 0.0, 0.9, 0.0], "HSE06": [19.0, 11.9, 10.4, 0.0, 1.2, 0.0], "PBEsol": [17.4, 11.0, 10.9, 0.0, 1.1, 0.0]}, "relaxation_volume_Å3": {"r²SCAN": 11.5, "HSE06": 11.5, "PBEsol": 11.7}, "relaxation_volume_with_the_Fermi_level_at_the_conduction_band_Å3": {"r²SCAN": 18.7, "HSE06": 18.8, "PBEsol": 18.9}}, "hop": {"largest_moves_between_its_ends": "Cu by (0.0, -1.4, 0.0) Å", "barrier_eV": {"r²SCAN": 0.07, "HSE06": 0.03, "PBEsol": 0.09}, "migration_dipole_eV": {"r²SCAN": [-0.1, -1.0, -0.6, 0.0, -0.5, 0.0], "HSE06": [-0.2, -0.8, -0.7, 0.0, -0.4, 0.0], "PBEsol": [0.0, -1.1, -0.4, 0.0, -0.5, 0.0]}, "migration_volume_Å3": {"r²SCAN": -0.4, "HSE06": -0.4, "PBEsol": -0.4}, "slopes_of_the_barrier": {"meV_per_%_of_biaxial_strain": {"(0 0 1)": {"r²SCAN": 9, "HSE06": 6, "PBEsol": 9}}, "meV_per_%_of_strain_under_uniaxial_stress": {"[1 0 0]": {"r²SCAN": -2, "HSE06": -1, "PBEsol": -3}}}, "classical_rates_with_an_assumed_prefactor_of_1e13_per_s": {"at_400_°C": "A method's barrier is under 3 kT, so such a rate doesn't apply."}}, "agreement_of_the_methods": "Each of the defect's volumes and slopes has 3 methods. Of the 5 that aren't close to zero, they agree on every sign, and their range is a median 2% of the largest size.", "series_in_r²SCAN": {"hydrostatic_pressure": {"volume_change_%": [-1.5, 0.0, 1.5], "pressure_GPa": [3.14, 0.0, -2.97], "lowest_form": {"mean_distance_from_Cu_to_its_2_nearest_O_Å": [1.775, 1.779, 1.784]}, "saddle": {"mean_distance_from_Cu_to_its_3_nearest_O_Å": [1.903, 1.91, 1.917]}, "barrier_eV": [0.063, 0.071, 0.079]}, "biaxial_strain_on_(0 0 1)": {"strain_%": [-2.0, -1.0, 0.0, 1.0, 2.0], "stress_GPa": [-8.51, -4.3, 0.0, 4.27, 8.45], "volume_change_per_unit_strain": 1.5, "lowest_form": {"mean_distance_from_Cu_to_its_2_nearest_O_Å": [1.764, 1.772, 1.779, 1.787, 1.795]}, "saddle": {"mean_distance_from_Cu_to_its_3_nearest_O_Å": [1.885, 1.898, 1.91, 1.922, 1.935]}, "barrier_eV": [0.054, 0.062, 0.071, 0.08, 0.09]}, "uniaxial_stress_along_[1 0 0]": {"strain_%": [-1.0, 0.0, 1.0], "stress_GPa": [-2.09, 0.0, 2.14], "volume_change_per_unit_strain": 0.45, "lowest_form": {"mean_distance_from_Cu_to_its_2_nearest_O_Å": [1.776, 1.779, 1.783]}, "saddle": {"mean_distance_from_Cu_to_its_3_nearest_O_Å": [1.907, 1.91, 1.913]}, "barrier_eV": [0.072, 0.071, 0.068]}}, "run_times": ["r²SCAN relaxation and search for lower states of the perfect supercell, in the DFT code (190 atoms): 121 s on 8 vCPUs (AMD EPYC).", "r²SCAN relaxation and search for lower states, in the DFT code (191 atoms): 239 s on 8 vCPUs (AMD EPYC).", "r²SCAN relaxations and searches for lower states under strain of the perfect supercell, in the DFT code, 3 runs (190 atoms): 175 to 450 s each on 8 vCPUs (AMD EPYC).", "r²SCAN relaxations and searches for lower states under strain, in the DFT code (191 atoms): 1,445 s on 8 vCPUs (AMD EPYC).", "r²SCAN saddle search and search for lower states, in the DFT code (191 atoms): 531 s on 8 vCPUs (AMD EPYC).", "r²SCAN saddle searches and searches for lower states under strain, in the DFT code (191 atoms): 1,010 s on 8 vCPUs (AMD EPYC).", "HSE06 relaxation and search for lower states of the perfect supercell, in the DFT code (190 atoms): 25 s on one H200.", "HSE06 relaxation and search for lower states, in the DFT code (191 atoms): 26 s on one H200.", "HSE06 saddle search and search for lower states, in the DFT code (191 atoms): 30 s on one H200.", "PBEsol relaxation and search for lower states of the perfect supercell, in the DFT code (190 atoms): 55 s on 8 vCPUs (AMD EPYC).", "PBEsol relaxation and search for lower states, in the DFT code (191 atoms): 93 s on 8 vCPUs (AMD EPYC).", "PBEsol saddle search and search for lower states, in the DFT code (191 atoms): 107 s on 8 vCPUs (AMD EPYC)."]}